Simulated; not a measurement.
{"material": "amorphous Ge₃₄Te₃₉Se₂₇", "family": "selector and phase-change alloys", "design": {"base": "Se", "second": "Ge", "second_percent": 34, "third": "Te", "third_percent": 39, "fourth": null, "fourth_percent": 0}, "nominal_atomic_percent": {"Ge": 34.0, "Se": 27.0, "Te": 39.0}, "method": "One cell of this glass, which learned potentials quenched from the melt and DFT then relaxed. One cell's values scatter about the glass's. The melts were cooled under a load, which was chosen to bring six trial glasses near their measured densities. So fast a quench leaves more disorder than a real glass has, and the composition may really crystallise or unmix. VASP then calculated the cells in r²SCAN+rVV10 at one k-point, without spin. A cell counts as relaxed if no force is over 0.15 eV/Å. A learned potential proposes how the ions follow a strain or a field, and directions in which it slides are pinned. That can leave one cell's modulus a fifth too high. The moduli are Voigt's averages, an upper bound. Neighbours are counted within 0.4 Å of the sum of their covalent radii but not across four-membered rings, and their means are over the atoms. The mean bond length averages each kind of bond's median. The formation energy is from the elements' crystals and molecules, whose runs had their own cutoff and k-meshes, with no correction. The electrons' responses are plain r²SCAN's. The spectrum is of independent electrons on a finer mesh, with the empty bands raised by HSE06's shift. Tauc's line is fitted where α is 100,000 to 400,000 per cm. The index is at 1550 nm, from that spectrum alone. The index leaves out the defects' absorption, below the Tauc gap or under 0.25 eV in r²SCAN. A nearly gapless cell's index can be a fifth from the others'.", "check_against_measurements": {"summary": "Against measurements on chalcogenide films and glasses, this method's mean error, and its root-mean-square error in a change, were: density 3% low and 4% (32 cases, and 1 with no value); Young's modulus 14% low and 20% (32 cases); index 7% high and 11% (18 cases); dielectric constant κ 4% high and 24% (8 cases, and 2 with no value); Tauc gap 22% low and 29% (27 cases). Over amorphous materials of all sorts, they were 1% high and 2% for 50 bond lengths, and 1% high and 13% for 53 coordination numbers. Between like materials the Tauc gap did no better than predicting no change. There were too few cases to judge dielectric constant κ. No formation energy or thermal conductivity was compared.", "properties": {"density": {"bar": "met", "least_change_taken_as_resolved": "10%"}, "Young's modulus": {"bar": "missed, with an error in a change of 20%, against a bar of 13% and 44% for predicting no change", "least_change_taken_as_resolved": "22%"}, "refractive index": {"bar": "missed, with an error in a change of 11%, against a bar of 3.5% and 22% for predicting no change", "least_change_taken_as_resolved": "13%"}, "mean bond length": {"bar": "missed, with an error in a change of 2.7% among films, against a bar of 2% and 22% for predicting no change", "least_change_taken_as_resolved": "4%"}, "mean coordination number": {"bar": "missed, with an error in a change of 13% (15% among films), against a bar of 10% and 69% for predicting no change", "least_change_taken_as_resolved": "17%"}}, "failed": {"Tauc gap, between like materials": "an error in a change of 29%, against a bar of 9% and 24% for predicting no change"}}, "atoms_in_the_cell": {"Ge": 34, "Se": 27, "Te": 39}, "density_g_per_cm3": 4.884, "youngs_modulus_gpa": 18.146, "mean_coordination": 2.7, "mean_bond_length_angstrom": 2.553, "formation_energy_ev_per_atom": -0.041, "static_dielectric_constant": 17.032, "refractive_index": 3.586, "tauc_gap_ev": 0.899, "bulk_modulus_gpa": 14.129, "shear_modulus_gpa": 7.055, "electronic_dielectric_constant": 10.62, "hse06_gap_between_levels_at_gamma_ev": 0.619, "failures": [], "structure_from_the_learned_potential": {"cubic_cell_side_angstrom": 14.779, "positions_angstrom": {"Ge": [[12.478, 0.394, 6.905], [2.38, 8.835, 6.65], [8.671, 11.011, 0.614], [10.764, 6.344, 5.304], [13.221, 2.23, 11.107], [6.919, 14.153, 8.691], [4.104, 1.307, 6.802], [4.326, 11.365, 0.925], [8.095, 10.341, 8.407], [14.409, 12.22, 9.928], [8.465, 3.613, 10.863], [3.216, 11.664, 13.022], [10.645, 13.365, 9.493], [5.943, 8.087, 7.074], [12.626, 8.214, 2.557], [8.768, 4.193, 3.006], [4.754, 5.106, 11.471], [14.65, 10.726, 4.177], [9.742, 5.093, 14.655], [9.011, 11.391, 6.252], [5.655, 14.092, 11.997], [3.774, 5.852, 5.328], [6.04, 10.47, 4.219], [0.459, 14.73, 12.25], [8.101, 11.09, 11.755], [5.441, 4.476, 13.784], [2.844, 14.229, 9.648], [11.901, 11.923, 2.224], [11.335, 5.395, 9.15], [5.735, 2.649, 4.517], [11.701, 5.2, 12.775], [12.802, 4.37, 2.526], [13.405, 0.616, 3.15], [3.371, 7.072, 13.762]], "Se": [[9.55, 11.992, 2.574], [7.534, 8.044, 8.811], [13.55, 13.035, 12.092], [3.071, 7.967, 4.523], [13.061, 6.305, 1.123], [14.565, 8.357, 3.877], [14.452, 2.662, 2.296], [0.691, 0.464, 9.877], [8.789, 4.961, 5.26], [12.597, 12.941, 7.862], [14.615, 1.98, 13.233], [7.644, 9.011, 12.806], [9.121, 13.571, 7.534], [3.794, 1.299, 4.448], [7.008, 12.354, 5.244], [8.372, 6.071, 1.62], [10.262, 3.687, 7.82], [4.438, 0.911, 10.55], [4.368, 9.798, 7.576], [1.878, 5.164, 13.617], [6.205, 4.285, 9.881], [5.07, 5.921, 7.316], [7.059, 8.428, 4.995], [12.486, 11.658, 4.499], [12.563, 9.986, 0.907], [3.445, 13.895, 7.362], [5.291, 6.456, 0.281]], "Te": [[11.392, 7.456, 7.564], [11.233, 0.71, 4.605], [1.689, 4.337, 5.778], [5.206, 4.935, 3.414], [12.87, 4.905, 5.01], [8.526, 12.896, 13.589], [13.37, 9.656, 10.194], [7.84, 3.489, 13.542], [9.899, 9.075, 14.126], [0.03, 1.386, 6.585], [6.019, 0.646, 14.434], [1.201, 7.013, 8.1], [11.227, 1.59, 8.901], [2.84, 3.285, 8.01], [2.177, 8.698, 0.574], [13.639, 4.806, 10.188], [10.716, 3.098, 1.544], [5.074, 13.811, 1.765], [0.62, 14.325, 4.457], [3.562, 11.361, 3.543], [6.24, 11.586, 9.971], [2.471, 11.748, 10.334], [1.056, 8.463, 10.459], [2.317, 4.152, 11.316], [6.609, 2.013, 6.934], [0.931, 12.127, 2.258], [0.984, 11.041, 6.502], [2.343, 14.041, 13.857], [8.018, 0.31, 10.996], [10.376, 8.403, 3.794], [7.512, 1.928, 2.791], [4.357, 7.706, 11.44], [11.015, 2.591, 12.581], [10.125, 10.626, 10.132], [9.759, 6.189, 11.083], [12.765, 14.068, 0.979], [3.955, 2.519, 14.601], [0.952, 10.259, 13.482], [6.523, 9.836, 1.573]]}}, "structure_relaxed_by_dft": {"cubic_cell_side_angstrom": 14.822, "positions_angstrom": {"Ge": [[12.47, 0.416, 7.113], [2.336, 8.798, 6.564], [8.582, 10.913, 0.648], [10.767, 6.367, 5.225], [13.287, 2.124, 11.194], [7.017, 14.255, 8.814], [4.189, 1.206, 6.804], [4.37, 11.527, 0.99], [8.046, 10.357, 8.413], [14.505, 12.494, 10.052], [8.538, 3.518, 10.857], [3.255, 11.732, 13.144], [10.641, 13.347, 9.705], [5.918, 8.09, 7.108], [12.643, 8.256, 2.459], [8.734, 4.243, 2.972], [4.874, 5.199, 11.403], [14.648, 10.78, 4.108], [9.865, 5.199, 14.659], [8.997, 11.426, 6.268], [5.724, 14.032, 12.126], [3.8, 5.826, 5.298], [5.931, 10.585, 4.376], [0.608, 0.042, 12.357], [7.984, 11.033, 11.797], [5.585, 4.556, 13.697], [2.918, 14.238, 9.67], [11.822, 11.903, 2.258], [11.285, 5.381, 9.026], [5.752, 2.647, 4.499], [11.905, 5.077, 12.652], [12.811, 4.378, 2.487], [13.353, 0.612, 3.296], [3.49, 7.128, 13.766]], "Se": [[9.473, 11.922, 2.604], [7.432, 8.089, 8.927], [13.658, 13.223, 12.189], [3.102, 7.935, 4.465], [13.072, 6.299, 1.056], [14.65, 8.433, 3.676], [14.442, 2.626, 2.399], [0.76, 0.431, 9.908], [8.761, 5.05, 5.227], [12.711, 12.974, 8.091], [14.811, 2.124, 13.21], [7.485, 8.94, 12.86], [9.206, 13.55, 7.677], [3.797, 1.281, 4.472], [6.999, 12.477, 5.341], [8.433, 6.127, 1.587], [10.201, 3.65, 7.733], [4.498, 0.828, 10.643], [4.278, 9.754, 7.597], [2.103, 5.121, 13.637], [6.356, 4.307, 9.849], [5.115, 5.887, 7.277], [7.133, 8.589, 5.129], [12.469, 11.634, 4.52], [12.528, 10.059, 0.847], [3.516, 13.839, 7.399], [5.462, 6.54, 0.176]], "Te": [[11.287, 7.498, 7.484], [11.202, 0.627, 4.819], [1.752, 4.272, 5.828], [5.172, 4.91, 3.329], [12.88, 4.928, 4.967], [8.445, 12.823, 13.642], [13.504, 9.978, 10.055], [7.961, 3.508, 13.525], [9.766, 8.985, 14.1], [14.796, 1.399, 6.732], [6.145, 0.651, 14.496], [1.102, 6.988, 7.991], [11.143, 1.669, 9.034], [2.915, 3.181, 8.038], [2.306, 8.721, 0.589], [13.586, 4.692, 10.063], [10.7, 3.136, 1.541], [5.151, 13.969, 1.809], [0.578, 14.391, 4.564], [3.408, 11.443, 3.525], [6.212, 11.748, 9.951], [2.408, 11.795, 10.43], [1.012, 8.546, 10.285], [2.41, 4.297, 11.219], [6.703, 1.86, 6.892], [0.885, 12.322, 2.257], [0.928, 11.005, 6.45], [2.407, 14.128, 14.034], [8.096, 0.252, 11.169], [10.425, 8.456, 3.758], [7.524, 1.937, 2.766], [4.385, 7.837, 11.43], [11.145, 2.486, 12.786], [10.049, 10.575, 10.22], [9.839, 6.09, 11.101], [12.652, 14.107, 1.114], [4.09, 2.586, 14.491], [1.031, 10.261, 13.544], [6.427, 9.851, 1.731]]}}, "run_times": ["melt and quench on a learned NEP in LAMMPS, and an anneal on PET-MAD-S 1.6, 6 runs (100 atoms): 1,105 to 1,145 s each on 4 vCPUs (AMD EPYC).", "r²SCAN+rVV10 relaxation in VASP, 6 runs (100 atoms): 768 to 1,789 s each on 16 vCPUs (AMD EPYC).", "r²SCAN response to a field in VASP, 3 runs (100 atoms): 3,252 to 7,181 s each on 16 vCPUs (AMD EPYC).", "r²SCAN+rVV10 force constants in VASP, 3 runs (100 atoms): 691 to 853 s each on 16 vCPUs (AMD EPYC).", "r²SCAN+rVV10 elastic constants in VASP, 6 runs (100 atoms): 1,139 to 1,804 s each on 16 vCPUs (AMD EPYC).", "HSE06 levels in VASP, 4 runs (100 atoms): 159 to 401 s each on 16 vCPUs (AMD EPYC).", "r²SCAN optical spectrum in VASP, 4 runs (100 atoms): 751 to 895 s each on 16 vCPUs (AMD EPYC).", "r²SCAN response to a field in VASP, with no result: 8,760 s on 16 vCPUs (AMD EPYC)."]}